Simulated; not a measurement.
{"formula": "C13H10BrNO2", "space_group": "P-1", "property": "electric field gradients and quadrupole couplings", "method": {"name": "r²SCAN+rVV10", "program": "dft", "known_error": "In our tests on 74 crystals, 83 quadrupole couplings of various elements lay typically 10% from the measured ones, and within 25% four times in five, though small ones can be far off."}, "notes": ["The gradients are for atoms at rest. Vzz is the tensor's principal value of largest size. A coupling is the size of eQVzz/h, for the isotope's tabulated quadrupole moment Q (Stone, IAEA, INDC(NDS)-0833, 2021). A site's number counts its element's sites in the structure's order.", "Our tests had no ²H, and no ¹⁴N in a molecule. Where water or a CH₃, NH₃ or NH₄ group turns, a measured coupling is an average, and can be far smaller.", "The remaining notes are on the crystal's structure and ground state.", "In a crystal of molecules, the gap in r²SCAN+rVV10 was typically 35 to 45% narrower than by G₀W₀ in our tests."], "caution": "Some of these results are doubtful; see the notes after them.", "structure": {"cell": {"a": 7.498, "b": 8.974, "c": 9.233, "alpha": 84.59, "beta": 74.08, "gamma": 67.02}, "sites": [["C", "2i", 0.0152, 0.4108, 0.201], ["C", "2i", 0.0624, 0.6705, 0.8702], ["C", "2i", 0.0937, 0.4311, 0.7451], ["C", "2i", 0.1439, 0.8278, 0.4098], ["C", "2i", 0.1951, 0.9055, 0.2603], ["C", "2i", 0.2551, 0.5945, 0.8902], ["C", "2i", 0.2832, 0.356, 0.7683], ["C", "2i", 0.31, 0.7576, 0.4885], ["C", "2i", 0.3421, 0.0691, 0.7851], ["C", "2i", 0.3618, 0.4359, 0.8394], ["C", "2i", 0.4129, 0.8241, 0.1778], ["C", "2i", 0.4361, 0.1853, 0.729], ["C", "2i", 0.4593, 0.8408, 0.4412], ["H", "2i", 0.0268, 0.2069, 0.0878], ["H", "2i", 0.0322, 0.3683, 0.69], ["H", "2i", 0.0964, 0.907, 0.192], ["H", "2i", 0.1641, 0.0319, 0.2849], ["H", "2i", 0.2447, 0.767, 0.6101], ["H", "2i", 0.3166, 0.6553, 0.9468], ["H", "2i", 0.3836, 0.6277, 0.4599], ["H", "2i", 0.3778, 0.9702, 0.4654], ["H", "2i", 0.4269, 0.2048, 0.4956], ["H", "2i", 0.4479, 0.8804, 0.069], ["O", "2i", 0.022, 0.1752, 0.5362], ["O", "2i", 0.4505, 0.6572, 0.1474], ["N", "2i", 0.2649, 0.9795, 0.8337], ["Br", "2i", 0.2828, 0.3052, 0.2183]], "relaxed_in": "r²SCAN+rVV10", "starting_structure": "a measured one from the Crystallography Open Database"}, "values": {"sites": {"C1": {"Vzz_1e21_V_per_m2": -3.06, "asymmetry": 0.98}, "C2": {"Vzz_1e21_V_per_m2": 2.59, "asymmetry": 0.19}, "C3": {"Vzz_1e21_V_per_m2": 2.51, "asymmetry": 0.25}, "C4": {"Vzz_1e21_V_per_m2": 5.53, "asymmetry": 0.12}, "C5": {"Vzz_1e21_V_per_m2": 0.73, "asymmetry": 0.87}, "C6": {"Vzz_1e21_V_per_m2": 2.32, "asymmetry": 0.31}, "C7": {"Vzz_1e21_V_per_m2": -1.73, "asymmetry": 0.5}, "C8": {"Vzz_1e21_V_per_m2": -0.71, "asymmetry": 0.63}, "C9": {"Vzz_1e21_V_per_m2": -3.77, "asymmetry": 0.05}, "C10": {"Vzz_1e21_V_per_m2": -3.61, "asymmetry": 0.21}, "C11": {"Vzz_1e21_V_per_m2": 4.07, "asymmetry": 0.44}, "C12": {"Vzz_1e21_V_per_m2": 1.5, "asymmetry": 0.46}, "C13": {"Vzz_1e21_V_per_m2": 1.48, "asymmetry": 0.69}, "H1": {"Vzz_1e21_V_per_m2": 2.87, "asymmetry": 0.06, "isotope": "2H", "quadrupole_coupling_size_MHz": 0.198, "highest_NQR_line_MHz": 0.152}, "H2": {"Vzz_1e21_V_per_m2": 2.81, "asymmetry": 0.07, "isotope": "2H", "quadrupole_coupling_size_MHz": 0.194, "highest_NQR_line_MHz": 0.149}, "H3": {"Vzz_1e21_V_per_m2": 2.7, "asymmetry": 0.03, "isotope": "2H", "quadrupole_coupling_size_MHz": 0.187, "highest_NQR_line_MHz": 0.142}, "H4": {"Vzz_1e21_V_per_m2": 2.6, "asymmetry": 0.02, "isotope": "2H", "quadrupole_coupling_size_MHz": 0.18, "highest_NQR_line_MHz": 0.136}, "H5": {"Vzz_1e21_V_per_m2": 2.72, "asymmetry": 0.03, "isotope": "2H", "quadrupole_coupling_size_MHz": 0.188, "highest_NQR_line_MHz": 0.142}, "H6": {"Vzz_1e21_V_per_m2": 2.86, "asymmetry": 0.07, "isotope": "2H", "quadrupole_coupling_size_MHz": 0.198, "highest_NQR_line_MHz": 0.152}, "H7": {"Vzz_1e21_V_per_m2": 2.69, "asymmetry": 0.02, "isotope": "2H", "quadrupole_coupling_size_MHz": 0.186, "highest_NQR_line_MHz": 0.14}, "H8": {"Vzz_1e21_V_per_m2": 2.67, "asymmetry": 0.02, "isotope": "2H", "quadrupole_coupling_size_MHz": 0.184, "highest_NQR_line_MHz": 0.139}, "H9": {"Vzz_1e21_V_per_m2": 2.69, "asymmetry": 0.03, "isotope": "2H", "quadrupole_coupling_size_MHz": 0.186, "highest_NQR_line_MHz": 0.141}, "H10": {"Vzz_1e21_V_per_m2": 2.6, "asymmetry": 0.05, "isotope": "2H", "quadrupole_coupling_size_MHz": 0.18, "highest_NQR_line_MHz": 0.137}, "O1": {"Vzz_1e21_V_per_m2": -18.1, "asymmetry": 0.31, "isotope": "17O", "quadrupole_coupling_size_MHz": 11.2, "highest_NQR_line_MHz": 3.29}, "O2": {"Vzz_1e21_V_per_m2": 16.8, "asymmetry": 0.91, "isotope": "17O", "quadrupole_coupling_size_MHz": 10.4, "highest_NQR_line_MHz": 2.78}, "N": {"Vzz_1e21_V_per_m2": -8.05, "asymmetry": 0.04, "isotope": "14N", "quadrupole_coupling_size_MHz": 3.98, "highest_NQR_line_MHz": 3.03}, "Br": {"Vzz_1e21_V_per_m2": 73.8, "asymmetry": 0.01, "Vzz_axis": "towards a neighbouring C", "isotope": "79Br", "quadrupole_coupling_size_MHz": 551, "highest_NQR_line_MHz": 275}}}, "ground_state": {"method": "r²SCAN+rVV10", "program": "dft", "energy_above_hull_meV_per_atom": 299, "magnetic_order": "none"}, "notes_on_the_results": {"notes": ["By Löwdin's projections, Br's p orbital along the axis of Vzz holds 1.20 electrons, and the two across it 1.94 each on average. These counts move charge from anions to cations, so they compare only between sites with like neighbours, and to about 0.03 electron. In our tests such counts followed large changes of a gradient, but not always those of about 10%.", "Where the asymmetry is near 1, Vzz's sign and axis say little."]}, "run_times": {"this_property": ["r²SCAN+rVV10 single point with electric field gradients (54 atoms, 80 k-points): 27 s on 16 vCPUs (Intel Xeon).", "r²SCAN+rVV10 single point (54 atoms, 80 k-points): 40 s on 16 vCPUs (Intel Xeon).", "Together these used 18 vCPU-minutes."]}}